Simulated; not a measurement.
{"formula": "Mg5ZnO6", "space_group": "C2/m", "property": "point defect", "of": {"defect": "O vacancy", "site": ["O", "8j", 0.2472, 0.1687, 0.2479]}, "method": {"name": "HSE06 supercell at one k-point, with the atoms held where r²SCAN left them after a search in PBEsol, and corrected for its size", "program": "VASP 6.6.1, with our DFT code for the band gap and the permittivities, and pydefect 0.10.1 for the correction", "known_error": "Seven anion vacancies' levels were 0.5 eV from measured ones on average."}, "notes": ["The remaining notes are on the crystal's structure and ground state.", "The gap in r²SCAN is typically 20 to 30% too narrow, by our tests."], "caution": "Some of these results are doubtful; see the notes after them.", "structure": {"cell": {"a": 5.164, "b": 8.94, "c": 5.163, "beta": 109.51}, "sites": [["Mg", "2a", 0, 0, 0], ["Mg", "4g", 0, 0.3346, 0], ["Mg", "4h", 0, 0.1669, 0.5], ["Zn", "2d", 0, 0.5, 0.5], ["O", "4i", 0.2467, 0, 0.7535], ["O", "8j", 0.2472, 0.1687, 0.2479]], "relaxed_in": "r²SCAN", "starting_structure": "a calculated one from the Alexandria database"}, "values": {"host_band_gap_eV": 5.5, "stable_charges": [2, 1, 0], "further_charges_may_be_stable": true, "transition_levels": [{"charges": "+2/+1", "above_valence_band_eV": 2.46, "below_conduction_band_eV": 3.04}, {"charges": "+1/0", "above_valence_band_eV": 3.14, "below_conduction_band_eV": 2.36}]}, "ground_state": {"method": "r²SCAN", "program": "our DFT code", "energy_above_hull_meV_per_atom": 15, "magnetic_order": "none"}, "notes_on_the_results": {"notes": ["Charges from +2 to 0 were calculated, in a supercell of 96 atoms whose images lie 10.3 Å apart. There, at one mean-value k-point, away from Γ, VASP relaxed seven defect structures with PBEsol, and then, with r²SCAN, the best at each charge that the defect held. A relaxation stops, often at its first step in the second functional, once it is predicted to gain under 4 meV more in the first or 8 meV in the second, and that gain is counted. One that runs out of steps may have up to 50 meV left. The size correction (after Kumagai and Oba) uses a static permittivity of 11.3 to 11.4 by axis. Of two sites it is on the one that is lowest at a charge of +2, by 0.19 eV in PBEsol. Its other charges were started only there, and on another site its levels may differ.", "VASP then ran HSE06 on three of the defect's structures and on the perfect cell, with the atoms held. Those are the states that were stable in r²SCAN or might become so, and the hybrid hasn't tested any other charge. The valence-band top is the perfect cell's highest level, moved by r²SCAN's step from its k-point to the true top, and the gap of 5.5 eV is HSE06's by our DFT code.", "As the Fermi level rises through the gap, the defect's charge goes from +2 to +1, then 0. (+2/+1) lies 2.46 eV above the valence-band top and 3.04 eV below the conduction-band bottom. (+1/0) lies 3.14 eV above the valence-band top and 2.36 eV below the conduction-band bottom. No negative state was found to be stable in the gap.", "Counting from the valence-band top, the study from r²SCAN's energies, in the same gap, has (+2/+1) at 2.53 eV; (+1/0) at 3.22 eV.", "At a charge of +2, its 5 nearest Mg (at first 2.10 Å away) move about 0.2 Å outwards, and its nearest Zn (at first 2.13 Å away) moves about 0.15 Å outwards. At a charge of +1, with one unpaired electron and 46% of the atoms' spin on one Zn and four O, its 5 nearest Mg (at first 2.10 Å away) move about 0.1 Å outwards, and its nearest Zn (at first 2.13 Å away) moves by under 0.05 Å on average. At a charge of 0, its 5 nearest Mg (at first 2.10 Å away) move about 0.05 Å outwards, and its nearest Zn (at first 2.13 Å away) moves about 0.45 Å inwards.", "No run was made at a negative charge, since the search stops where PBEsol shows no level of the defect's own for more electrons, so such a state isn't ruled out.", "HSE06 often makes so wide a gap too narrow, by a few tenths of an eV or, in the widest, by over 2 eV, so levels may lie further from one edge or both than is given, and one just inside the true gap may be missed."]}, "run_times": {"this_property": ["Our DFT code, r²SCAN single point (12 atoms, 84 k-points): 6 s on 4 vCPUs (AMD EPYC).", "Our DFT code, HSE06 single point with band energies (12 atoms, 60 k-points, bands at 2 k-points): 35 s on 16 vCPUs (AMD EPYC).", "Our DFT code, r²SCAN single point with band energies (12 atoms, 192 k-points, bands at 4 k-points): 11 s on 4 vCPUs (AMD EPYC).", "Our DFT code, r²SCAN DFPT Γ-point phonons, permittivity and Born charges with their ground state (12 atoms, 84 k-points, further k-points of its own for the field's response): 22 s on 16 vCPUs (AMD EPYC).", "pydefect, finite-size charge corrections, 9 runs: 2 s each on 4 vCPUs, summing to 18 s.", "Its runs, timed or not, include those on the perfect crystal, and the semilocal search for the defect's structures."]}}